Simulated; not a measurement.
{"formula": "Pd8Cu2Se", "space_group": "Immm", "property": "orbital make-up of the electronic states", "method": {"name": "r²SCAN, with Löwdin's projections of the states", "program": "our DFT code", "known_error": "In our tests on 61 crystals, our DFT code and VASP agreed within 0.05 eV on a centre and 1 point on a share nine times in ten, but another choice of orbitals often changes a share by 10 to 60% of itself, and typically moves a centre by 0.1 eV, or by 0.3 for an early metal's d and 0.7 for a metal's p."}, "notes": ["Our DFT code projects the states on free atoms' orbitals, made orthogonal by Löwdin's method, and our own script averages over energy, so counts and shares are approximate.", "A shell's centre is the mean energy of the middle 80% of its filled states, over all its element's atoms, and its marks are the means around their 10% and 90% points. Its count includes its share of the bonds, so a formally empty shell has one too.", "Energies are from the Fermi level, and states are counted down to −12 eV, or −17 for Se 4p. A shell may have gaps between its marks, so its centre is a mean and needn't be a level. Weight in a distant band can pull a mark far out, and the centre too.", "Densities of states are of both spins, and are converged to about 5%, except beside narrow peaks and in dips. Those at the Fermi level are averaged over about 0.1 eV, so beside a steep edge they take in its tail.", "The rest of the states lies in shells that aren't named, such as most elements' outer s, or in no orbital, as between the atoms. Most metals' empty p shells aren't projected on, so their neighbours' counts and shares take in part of that weight.", "These states are calculated without spin–orbit coupling, which would split Se 4p."], "structure": {"cell": {"a": 4.448, "b": 5.598, "c": 13.264}, "sites": [["Pd", "4g", 0, 0.2588, 0], ["Pd", "4i", 0, 0, 0.1836], ["Pd", "8l", 0, 0.24, 0.3555], ["Cu", "4j", 0.5, 0, 0.3177], ["Se", "2b", 0, 0.5, 0.5]], "relaxed_in": "r²SCAN", "starting_structure": "a calculated one from the Alexandria database"}, "values": {"filled_shells": {"Pd 4d": {"electrons_per_atom": 9.3, "centre_eV": -2.55, "lower_mark_eV": -4.5, "upper_mark_eV": -0.6}, "Cu 3d": {"electrons_per_atom": 9.8, "centre_eV": -1.85, "lower_mark_eV": -3.5, "upper_mark_eV": -0.7}, "Se 4p": {"electrons_per_atom": 4.0, "centre_eV": -6.0, "lower_mark_eV": -7.1, "upper_mark_eV": -1.6}}, "states_at_the_fermi_level_per_eV_per_atom": 0.59, "mean_states_per_eV_per_atom_in_ranges_from_the_fermi_level": {"−1.5 to 0 eV": 1.81, "−0.3 to 0 eV": 0.96, "0 to 0.3 eV": 0.45, "0 to 1.5 eV": 0.34}, "shares_at_the_fermi_level_percent": {"Pd 4d": 67, "Cu 3d": 10, "Se 4p": 8, "the rest": 15}, "states_at_the_fermi_level_per_eV_per_atom_of_its_element": {"Pd 4d": 0.54, "Cu 3d": 0.33, "Se 4p": 0.51}}, "ground_state": {"method": "r²SCAN", "program": "our DFT code", "energy_above_hull_meV_per_atom": 59, "magnetic_order": "none"}, "notes_on_the_results": {"notes": ["Within 1.5 eV of the Fermi level the density of states, per eV and atom and averaged over about 0.1 eV, is highest (2.82) at −0.75 eV. Within 1.5 eV of the Fermi level it is lowest (0.17) at +1.20 eV.", "The remaining notes are on the crystal's structure and ground state.", "The crystal's relaxation began in space group C2/m with 11 atoms in the primitive cell, and ended within 0.03 Å of the higher symmetry of space group Immm."]}, "run_times": {"this_property": ["Our DFT code, r²SCAN single point with density of states (11 atoms, 567 k-points, 3,328-point k-mesh for the density of states): 2.1 min on 16 vCPUs (Intel Xeon)."]}}